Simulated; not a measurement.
{"formula": "CsF", "space_group": "Pm-3m", "property": "refractive index and optical absorption", "method": {"name": "r²SCAN by independent particles, moved to HSE06's gap, without excitons, local fields, phonons or spin–orbit coupling", "program": "dft", "known_error": "In our tests on 54 crystals with direct gaps over 1.2 eV, it missed the refractive index measured below the gap by 3% on average, while Abbe numbers were about a quarter too high, and absorption near the edge was often only half the measured."}, "notes": ["The onsets rest on HSE06's gap, which is too narrow in such halides, and leave out excitons, which lower a real edge and so take back part of that error. In our tests on five, that gap lay from 1.5 eV under the measured edge of absorption to 0.3 above it.", "The remaining notes are on the crystal's structure and ground state.", "A real form can lie above another if it is made at high pressure or temperature. DFT can also misrank two forms, as r²SCAN puts rutile above anatase, and hcp Co above bcc.", "The gap of a halide in r²SCAN is typically 25 to 35% too narrow, by our tests."], "caution": "Some of these results are doubtful; see the notes after them.", "structure": {"cell": {"a": 3.635}, "sites": [["Cs", "1a", 0, 0, 0], ["F", "1b", 0.5, 0.5, 0.5]], "relaxed_in": "r²SCAN", "starting_structure": "a calculated one from the Materials Project"}, "values": {"refractive_index_at_long_wavelengths": 1.58, "electronic_permittivity": 2.51, "refractive_index_at_589_nm": 1.6, "abbe_number": 76, "onset_of_direct_absorption_at_1_per_μm_eV": 8.28, "onset_above_band_gap_eV": 0.29, "onset_of_direct_absorption_at_10_per_μm_eV": 8.45, "direct_absorption_at_589_nm_per_μm": 0, "efficiency_of_an_ideal_solar_cell_0.5_μm_thick_by_direct_absorption_percent": 0.0}, "measured": ["Measured on CsF (Fm-3m): electronic permittivity 2.16 (293 K).", "Measured on CsF (Fm-3m): electronic permittivity 2.16.", "Measured on CsF (phase not stated): refractive index 1.478 (at 589 nm, coordination number 6).", "Measured on CsF (Fm-3m): refractive index 1.48 (emission peak 390 nm).", "Measured on CsF (Fm-3m): refractive index 1.48 (at 390 nm)."], "ground_state": {"method": "r²SCAN", "program": "dft", "energy_above_hull_meV_per_atom": 72, "magnetic_order": "none"}, "notes_on_the_results": {"notes": ["Every transition is moved up by 1.24 eV, which makes the least direct gap 7.99 eV, as in HSE06. That is also its band gap.", "The transition across r²SCAN's least direct gap, at Γ, is weak: its Kane energy 2|p|²/m is 0.08 eV, as a mean over polarisations. Several states lie at each end, and the Kane energy is summed over those at one end. The first transition at that point whose mean Kane energy is 1 eV or more lies 0.50 eV higher.", "Up to 15 eV, the mean ε₂, smoothed by 0.1 eV, has peaks of 2.6 at 9.9 eV and 5.9 at 14.0 eV.", "Spin–orbit coupling, which is left out, narrows the band gap by 0.06 eV, and may move the onsets by as much.", "The remaining notes are on the crystal's structure and ground state.", "The crystal lies 72 meV per atom above another structure of this formula, a measured one (COD 9008621) in space group Fm-3m."]}, "run_times": {"this_property": ["HSE06 single point with band energies (2 atoms, 5×5×5 k-mesh, bands at 4 k-points): 4 s on 16 vCPUs (AMD EPYC).", "r²SCAN single point with independent-particle optics (2 atoms, 500 k-points, 20 bands, k·p interpolation between the k-points): 10 s on 4 vCPUs (AMD EPYC).", "r²SCAN single point with independent-particle optics (2 atoms, 500 k-points, 1 k-point for the optics, 8 empty bands): 3 s on 4 vCPUs (AMD EPYC).", "Together these used 1.9 vCPU-minutes."]}}